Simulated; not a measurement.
{"formula": "KSbSe2", "space_group": "P-1", "property": "an insulator's quasiparticle gap, as photoemission measures it", "method": {"name": "G₀W₀, starting from the crystal as relaxed in r²SCAN+rVV10", "program": "dft", "settings": {"start": "HSE06"}, "as_run": ["G₀W₀ from HSE06, by the DFT code, on the structure that r²SCAN+rVV10 relaxed in the DFT code, with the screening's full dependence on frequency and without spin–orbit coupling or phonons."], "by_quantity": ["band gap, least direct gap: G₀W₀ from HSE06"], "in_general": "One step of many-body perturbation theory corrects a starting functional's band edges for screened exchange and correlation. Excitons, phonons and spin–orbit coupling, which usually lower absorption edges, are left out. Started from r²SCAN it averaged 0.1 eV above 24 simple solids' measured gaps, and started from HSE06 0.3, scattering by 0.2. From r²SCAN, shallow filled d levels left gaps too narrow, by 1.4 eV in CuCl and 0.5 in ZnO, probably partly because our basis is incomplete. The DFT code calculates the quasiparticle levels. Our own scripts extrapolate them in plane waves and k-points, interpolate the corrections onto the crystal's denser bands, and for heavy atoms may estimate spin–orbit coupling from its effect in r²SCAN."}, "notes": ["G₀W₀ from HSE06, by the DFT code, on the structure that r²SCAN+rVV10 relaxed in the DFT code, with the screening's full dependence on frequency and without spin–orbit coupling or phonons."], "caution": "Some of these results are doubtful; see the notes after them.", "structure": {"cell": {"a": 6.435, "b": 6.435, "c": 12.427, "alpha": 99.34, "beta": 99.13, "gamma": 103.32}, "sites": [["K", "2i", 0.063, 0.3236, 0.1538], ["K", "2i", 0.4125, 0.7244, 0.5868], ["Sb", "2i", 0.0772, 0.1989, 0.65], ["Sb", "2i", 0.4897, 0.7742, 0.087], ["Se", "2i", 0.0681, 0.216, 0.4066], ["Se", "2i", 0.1009, 0.2142, 0.8796], ["Se", "2i", 0.4757, 0.8155, 0.8628], ["Se", "2i", 0.493, 0.2524, 0.6753]], "relaxed_in": "r²SCAN+rVV10", "starting_structure": "a measured one from the Crystallography Open Database"}, "values": {"band_gap_by_G₀W₀_from_HSE06_in_eV": 2.65, "least_direct_gap_by_G₀W₀_from_HSE06_in_eV": 2.67, "excess_of_the_least_direct_gap_over_the_band_gap_by_G₀W₀_from_HSE06_in_eV": 0.02}, "notes_on_the_results": {"notes": ["Band gap by G₀W₀: 2.65 eV, indirect, from the zone-boundary point k = (0.5, −0.5, 0) to the zone-boundary point k = (0.5, 0, −0.5). The least direct gap is 2.67 eV, at the zone-boundary point k = (0.5, −0.5, 0). Other k-points, in another valley or along a flat band, lie so near an edge in energy that whether the gap is direct is too close to tell. Taken at face value, the valence band is 0.01 eV lower at the zone-boundary point k = (0, 0.5, 0) than at the zone-boundary point k = (0.5, −0.5, 0), and the conduction band is about as high at a point near k = (−0.48, 0.43, 0.18) as at the zone-boundary point k = (0.5, 0, −0.5). In r²SCAN+rVV10 the valence-band top is at the zone-boundary point k = (0, 0.5, 0), where G₀W₀'s band is too near its own top to tell which is higher. Here k is in the reciprocal axes of the conventional cell.", "In HSE06, G₀W₀'s two edge states lie 2.12 eV apart. With bare exact exchange in place of HSE06's exchange and correlation they would lie 7.1 eV apart, so screening takes back 4.5 eV. The quasiparticles' weights Z are 0.77 at the top and 0.80 at the bottom.", "Convergence: 12 k-points, with the screening and the empty bands cut off at 100 eV, give an unconverged 2.53 eV. Extrapolating the mesh, from 4 and 12 points, changes that by −0.01 eV. Extrapolating the basis, by runs with harder PAW files and cutoffs of up to 260 eV on a coarser mesh, from r²SCAN, and by a remainder that is fitted to higher cutoffs in small cells, changes it by +0.13 eV. An edge lies between the mesh's points, where the correction is interpolated. The numerical error is about ±0.07 eV, mostly from the basis.", "Spin–orbit coupling narrows r²SCAN's gap by 0.04 eV."], "on_the_method": {"caveats": ["An edge lies between the mesh's points, where the correction is interpolated. The numerical error is about ±0.07 eV, mostly from the basis."], "uncertainty_of_the_calculation": {"band gap": "0.07 eV"}}}, "run_times": {"this_calculation": ["G₀W₀@HSE06 quasiparticle energies with their ground state (16 atoms, 4 k-points, 1,210 bands, 100 eV screening cutoff): 50 s on 16 vCPUs (AMD EPYC).", "G₀W₀@HSE06 quasiparticle energies with their ground state (16 atoms, 12 k-points, 1,210 bands, 100 eV screening cutoff): 41 s on 60 vCPUs (AMD EPYC).", "G₀W₀@r²SCAN quasiparticle energies with their ground state, 2 runs (16 atoms, 2 k-points): 51 s (1,210 bands, 100 eV screening cutoff) and 85 s (1,306 bands, 105 eV screening cutoff) on 4 vCPUs (Intel Xeon).", "G₀W₀@r²SCAN quasiparticle energies with their ground state (16 atoms, 2 k-points, 2,452 bands, 165 eV screening cutoff): 30 s on 16 vCPUs (AMD EPYC).", "G₀W₀@r²SCAN quasiparticle energies with their ground state (16 atoms, 2 k-points, 4,729 bands, 260 eV screening cutoff): 56 s on 60 vCPUs (AMD EPYC).", "r²SCAN+rVV10 single point with band energies (16 atoms, 24 k-points, bands at 6 k-points): 9 s on 16 vCPUs (Intel Xeon).", "r²SCAN single point, 2 runs (16 atoms): 10 s (24 k-points) and 1.7 min (100 k-points) on 4 vCPUs (Intel Xeon).", "r²SCAN single point with band energies, 2 runs (16 atoms, 24 k-points): 18 s (bands at 90 k-points) and 21 s (bands at 108 k-points) on 16 vCPUs (Intel Xeon).", "r²SCAN single point with band energies, 2 runs (16 atoms, 24 k-points): 19 s (bands at 4 k-points) and 48 s (bands at 45 k-points) on 4 vCPUs (Intel Xeon Platinum 8488C).", "r²SCAN+SOC single point with band energies (16 atoms, 24 k-points, with a search for the band edges over many further k-points): 4.0 min on 16 vCPUs (Intel Xeon).", "Together these used 3.6 vCPU-hours."]}}